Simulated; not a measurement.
{"kind": "a ferroelectric domain wall's energy and its barrier to moving", "material": "ZnS", "phase": "wurtzite (P6₃mc), whose non-polar parent has flat hexagonal layers. That phase is assumed, and needn't be the stable one, nor switch in practice", "condition": "a bulk crystal strained across its polar axis, by +2% in both directions, with c relaxed, as in a film", "wall": "180° wall on (21-30), an IDB* with a kink every 2½ cells, whose step moves those kinks", "method": "Plane-wave PAW DFT at 0 K, with no applied field and no zero-point energy, in our DFT code, whose builds are named with the runs below. The main method is r²SCAN+rVV10, on whose forces the structures were relaxed. The periodic cell has 108 sites and two walls, and is 34 Å long. Its first two vectors are the single domain's, and its third was free, under that domain's own stress, so that the energies are enthalpies. The two domains were joined at a plane and relaxed, from 3 starts. The learned potential PET-MAD then relaxed 15 shaken or shifted copies of one wall, and DFT tried 1 of the other forms that it found. The step is a climbing elastic band of 7 images, on which one wall moves by 1.27 Å to its next like place, everywhere at once. PET-MAD relaxed 4 starting paths, and DFT 2 of them, with steps that the potential proposed. All that was done again in r²SCAN and PBEsol, each from its own relaxed crystal. The values in LDA and HSE06 are single points on the main method's structures, stretched to each one's own lattice, which tend to agree better than separate relaxations would. Our DFT code's energies are on a 3×2×1 k-mesh through Γ, where the relaxations had it shifted, at a cutoff of 360 eV (300 in HSE06). Its search for lower electronic states was on for each of those points, which were closed shells, without spin. A real wall moves far more easily, by small nuclei and with the help of heat.", "numerical_checks": "In a few early wurtzites and PbTiO₃, VASP's wall energies and barriers on the same structures lay within 3% of these. In 19 walls a search three times as wide changed no energy by over 0.1%, and lowered no barrier by over 3.4 mJ/m² (7%). In short cells of 17 wurtzites and PbTiO₃ the RPA's wall energies lay 3 to 14% over r²SCAN's, and its barriers within 9%. In AgI, CuI and CuBr its energies were 25 to 290% higher, and its barriers up to 41%. In nine fluorites its energies lay within 3%, but for the Pbca wall's, which were about 10 mJ/m² (35 to 71%) lower, and its barriers were up to 54% higher. In longer cells GaN's values moved by under 1%, and the energy and barrier of PbTiO₃'s 90° wall by 1.5 and 11%.", "series": ["The 180° wall on (21-30), an IDB* with a kink every 2½ cells, whose step moves those kinks, in bulk ZnS that is strained across its polar axis, changing the biaxial strain"], "lab_check": "No measured barrier or binding energy was found, nor any directly measured wall energy, so those are unchecked. The main method met five of six marks on walls' structure and gap, which were set beforehand. At GaN's (10-10) wall one domain's Ga layers lie 7.5 pm along c from the other's N layers, against a measured 8 ± 1 (7% less), and the wall expands by 4.7 pm, against 0 ± 4, which is the miss (1.7% of the planes' spacing; Labat et al., doi:10.1021/acsnano.5b03857). That plane is lower than (11-20), as is seen. The gap there is unchanged within 0.4%, where luminescence suggests a fall of 0.55% (arXiv:1607.04036). That met its mark only barely, so small changes of a gap shouldn't be trusted. In GaN with 31% Sc, the steps between facing columns are 2% larger for the metals, and 15% smaller for N, than those imaged in a film that its authors modelled at that share (arXiv:2312.08645).", "wall_energy_mJ_per_m2": {"r²SCAN+rVV10": 164.6, "r²SCAN": 148.9, "PBEsol": 149.7, "LDA": 172.6, "HSE06": 132.6}, "barrier_to_one_step_mJ_per_m2": {"r²SCAN+rVV10": 77.2, "r²SCAN": 76.6, "PBEsol": 79.4, "LDA": 85.7, "HSE06": 74.5}, "agreement": "The methods agree on the sign of the wall's energy, and span 23% of the largest value. The methods agree on the sign of the barrier, and span 13% of the largest value.", "frame": "The wall lies in the xy plane, with the domain A above it and B below, and a step moves it upwards, so that B grows. From the non-polar parent, A's cations are shifted against its anions towards +x, and B's towards −x, and at a 90° wall both towards +z as well. A row is a line of atoms along x.", "in_r²SCAN+rVV10": {"single_domain": {"lattice_Å": {"a": 3.867, "c": 6.152}, "tensile_stress_GPa": {"a": 3.1, "c": 0.0}, "change_of_polarisation_as_the_wall_passes_by_Berry_phases_µC_per_cm2": 122.0}, "expansion_across_the_wall_pm": 9, "offset_of_A's_cation_lattice_from_B's_along_x_and_y_pm": [102, 0], "rows_across_the_wall": {"columns": "element, height above the wall (Å), shift along x (Å) from the middle of its three anions in the basal plane and the two along c", "rows": ["Zn -8.0 -0.739", "Zn -7.2 -0.739", "Zn -6.8 -0.739", "Zn -5.9 -0.737", "Zn -5.5 -0.742", "Zn -4.6 -0.740", "Zn -4.2 -0.744", "Zn -3.4 -0.734", "Zn -3.0 -0.738", "Zn -2.1 -0.728", "Zn -1.7 -0.643", "Zn -0.8 -0.632", "Zn -0.4 -0.637", "Zn 0.4 0.636", "Zn 0.8 0.632", "Zn 1.7 0.643", "Zn 2.1 0.728", "Zn 3.0 0.738", "Zn 3.4 0.734", "Zn 4.2 0.744", "Zn 4.6 0.740", "Zn 5.5 0.742", "Zn 5.9 0.737", "Zn 6.8 0.739", "Zn 7.2 0.738", "Zn 8.0 0.739", "Zn 8.4 0.739"]}, "bonds_and_charges": {"about": "An ion's neighbours are the counter-ions within 1.27 times the mean of its three shortest bonds.", "in_a_domain": {"Zn": {"ions_by_number_of_neighbours": {"4": 2}, "shortest_mean_longest_bond_Å": [2.337, 2.348, 2.352], "least_and_most_Bader_charge": [0.98, 0.98]}, "S": {"least_and_most_Bader_charge": [-0.98, -0.98]}}, "within_2.9_Å_of_the_wall": {"Zn": {"ions_by_number_of_neighbours": {"4": 8}, "shortest_mean_longest_bond_Å": [2.319, 2.349, 2.386], "least_and_most_Bader_charge": [0.98, 0.98]}, "S": {"least_and_most_Bader_charge": [-0.99, -0.97]}}, "the_same_at_the_top_of_the_step": {"Zn": {"ions_by_number_of_neighbours": {"3": 1, "4": 8}, "shortest_mean_longest_bond_Å": [2.297, 2.343, 2.411], "least_and_most_Bader_charge": [0.98, 0.99]}, "S": {"least_and_most_Bader_charge": [-1.03, -0.97]}}}, "step": {"wall's_area_in_the_cell_Å2": 62.9, "images'_energies_meV": [0, 79, 239, 303, 213, 303, 245, 79, 0], "share_of_the_step's_dipole_by_formal_charges": [0.0, 0.07, 0.19, 0.31, 0.5, 0.69, 0.8, 0.92, 1.0], "furthest_move": "Zn, by 1.01 Å", "order": "The cell's 2 moving rows go one after another.", "field_that_would_tilt_every_image_below_the_start_to_first_order_MV_per_cm": 20.0}}, "in_r²SCAN": {"lattice_Å": {"a": 3.883, "c": 6.175}, "tensile_stress_GPa": {"a": 3.0, "c": 0.0}, "change_of_polarisation_as_the_wall_passes_by_Berry_phases_µC_per_cm2": 121.1}, "in_PBEsol": {"lattice_Å": {"a": 3.858, "c": 6.133}, "tensile_stress_GPa": {"a": 3.0, "c": 0.0}, "change_of_polarisation_as_the_wall_passes_by_Berry_phases_µC_per_cm2": 122.8}, "band_edges": {"about": "On the k-mesh, with the potentials lined up in the middles of the domains.", "r²SCAN+rVV10": {"gap_of_a_single_domain_eV": 2.669, "gap_of_the_cell_with_walls_eV": 2.656, "shifts_of_its_valence_and_conduction_edges_eV": [0.03, 0.02]}, "HSE06": {"gap_of_a_single_domain_eV": 3.215, "gap_of_the_cell_with_walls_eV": 3.2, "shifts_of_its_valence_and_conduction_edges_eV": [0.03, 0.02]}}, "structure_in_r²SCAN+rVV10": {"about": "The atoms within 5.5 Å of the plane where the domains were joined, in Å.", "cell": [[6.152, 0.0, 0.0], [0.0, 10.231, 0.0], [-0.001, 3.655, 34.35]], "atoms": ["Zn -0.593 6.587 -4.685", "S 3.222 6.572 -4.685", "Zn 2.479 8.762 -4.269", "S 0.145 8.775 -4.250", "Zn -0.589 2.934 -3.408", "S 3.227 2.925 -3.431", "Zn 2.483 5.107 -2.994", "S 0.150 5.123 -2.998", "Zn -0.587 9.516 -2.129", "S 3.229 9.488 -2.160", "Zn 2.484 1.435 -1.799", "S 0.124 1.471 -1.730", "Zn -0.584 5.904 -0.921", "S 3.205 5.839 -0.892", "Zn 2.488 8.011 -0.506", "S 0.127 8.060 -0.447", "Zn 0.419 2.220 0.510", "S 2.780 2.171 0.451", "Zn 3.492 4.328 0.923", "S -0.297 4.392 0.895", "Zn 0.423 8.796 1.803", "S 2.783 8.760 1.733", "Zn 3.495 0.715 2.133", "S -0.322 0.743 2.164", "Zn 0.425 5.124 2.996", "S 2.758 5.108 3.000", "Zn 3.497 7.297 3.412", "S -0.320 7.306 3.434", "Zn 0.428 1.469 4.273", "S 2.763 1.456 4.253", "Zn 3.501 3.645 4.687", "S -0.315 3.660 4.687"]}, "run_times": ["r²SCAN+rVV10 relaxation of the unit cell in our DFT code, with starts or steps proposed by the learned potential PET-MAD, and its Berry phases, 2 runs (4 atoms): 22 to 38 s each on 8 vCPUs (AMD EPYC).", "r²SCAN+rVV10 relaxations and elastic bands of a clean wall in our DFT code, with starts or steps proposed by the learned potential PET-MAD (108 atoms): 1,923 s on 16 vCPUs (Intel Xeon).", "r²SCAN+rVV10 single points in our DFT code, with a search for lower electronic states (108 atoms): 86 s on 16 vCPUs (AMD EPYC).", "LDA relaxation of the unit cell in our DFT code, with starts or steps proposed by the learned potential PET-MAD, and its Berry phases, 2 runs (4 atoms): 22 to 25 s each on 8 vCPUs (AMD EPYC).", "LDA single points in our DFT code, with a search for lower electronic states (108 atoms): 35 s on 16 vCPUs (AMD EPYC).", "HSE06 relaxation of the unit cell in our DFT code, with starts or steps proposed by the learned potential PET-MAD, 2 runs (4 atoms): 25 to 27 s each on 8 vCPUs (AMD EPYC).", "HSE06 single points in our DFT code, with a search for lower electronic states (108 atoms): 27 s on one H200.", "r²SCAN relaxation of the unit cell in our DFT code, with starts or steps proposed by the learned potential PET-MAD, and its Berry phases, 2 runs (4 atoms): 19 to 24 s each on 8 vCPUs (AMD EPYC).", "r²SCAN relaxations and elastic bands of a clean wall in our DFT code, with starts or steps proposed by the learned potential PET-MAD (108 atoms): 640 s on 16 vCPUs (AMD EPYC).", "r²SCAN single points in our DFT code, with a search for lower electronic states (108 atoms): 101 s on 16 vCPUs (Intel Xeon).", "PBEsol relaxation of the unit cell in our DFT code, with starts or steps proposed by the learned potential PET-MAD, and its Berry phases, 2 runs (4 atoms): 19 to 27 s each on 8 vCPUs (AMD EPYC).", "PBEsol relaxations and elastic bands of a clean wall in our DFT code, with starts or steps proposed by the learned potential PET-MAD (108 atoms): 570 s on 16 vCPUs (Intel Xeon).", "PBEsol single points in our DFT code, with a search for lower electronic states (108 atoms): 38 s on 16 vCPUs (AMD EPYC)."]}